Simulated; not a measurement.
{"formula": "CaYAg2", "space_group": "P4/mmm", "property": "relaxed structure and formation energy", "method": {"name": "r²SCAN", "program": "dft", "known_error": "On alloys and other crystals with few anions or none in our tests, it missed measured formation enthalpies by 0.05 eV per atom and volumes by 1.5% on average. Its competing phases and elements may have used any of our builds. Put on one zero, their energies agreed within 0.13 meV per atom in nine of ten, but about one magnetic run in fifty ended in another state."}, "notes": ["A learned potential took the relaxation's first steps, and DFT finished it. No distortion of lower symmetry was looked for, except any that an order of spins or orbitals brings, so the crystal may be unstable against one.", "The hull is built from a list of measured and predicted phases of these elements, in the same method. Most of those were relaxed by a learned potential and then loosely by DFT, which in a few left the potential's cell as it was.", "In our tests the cohesive energies of 22 transition metals missed by 0.4 eV per atom on average, and a compound carries its elements' errors in proportion.", "The states at the Fermi level are averaged over about 0.1 eV.", "The formation energy is relative to fcc Ca, hcp Y (ferromagnetic in r²SCAN, unlike the real metal; the moments lower that metal by about 40 meV per Y atom) and fcc Ag."], "caution": "Some of these results are doubtful; see the notes after them.", "values": {"formation_energy_eV_per_atom": -0.302, "energy_above_hull_meV_per_atom": 13, "cohesive_energy_eV_per_atom": 3.29, "band_gap_eV": 0.0, "states_at_fermi_level_per_eV_per_atom": 0.68, "unenhanced_sommerfeld_coefficient_mJ_per_K2_per_mol_of_atoms": 1.6, "density_g_per_cm3": 5.83, "volume_Å3_per_atom": 24.53, "magnetic_order": "none", "dimensions_of_bonding": 3, "is_polar": false, "nearest_neighbours_Å": {"Y–Ag": 3.08, "Ca–Ag": 3.26}, "neighbours": {"Ca": "8 Ag at 3.26 Å, 4 Ca at 3.64 Å and 2 Y at 3.69 Å", "Y": "8 Ag at 3.08 Å, 4 Y at 3.64 Å and 2 Ca at 3.69 Å", "Ag": "4 Y at 3.08 Å, 4 Ca at 3.26 Å and 5 Ag (1 at 3.39 and 4 at 3.64 Å)"}, "lowest_mixture_of_other_formulas": [{"formula": "CaAg", "space_group": "Pnma", "share_of_atoms": 0.5, "formation_energy_eV_per_atom": -0.308, "structure_is_by_analogy": true}, {"formula": "YAg", "space_group": "Pm-3m", "share_of_atoms": 0.5, "formation_energy_eV_per_atom": -0.323, "structure_is_from": "the Materials Project"}], "energy_above_that_mixture_meV_per_atom": 13}, "structure": {"cell": {"a": 3.645, "c": 7.387}, "sites": [["Ca", "1a", 0, 0, 0], ["Y", "1b", 0, 0, 0.5], ["Ag", "2h", 0.5, 0.5, 0.2705]], "relaxed_in": "r²SCAN", "before_relaxation": {"source": "a calculated one from the Alexandria database", "space_group": "P4/mmm", "cell": {"a": 3.675, "c": 7.406}, "sites": [["Ca", "1a", 0, 0, 0], ["Y", "1b", 0, 0, 0.5], ["Ag", "2h", 0.5, 0.5, 0.2698]]}}, "notes_on_the_results": {"notes": ["The CaAg in the mixture lies 2 meV per atom below a measured form, which is in space group Cmcm (COD 1509163).", "Learned potentials relaxed some other structures of this formula and put them higher, and DFT didn't calculate them, so one may still be lower. The nearest is in space group Fm-3m, and is estimated to lie about 20 meV per atom higher.", "The relaxed crystal is itself among the listed phases, one from Alexandria.", "No lower state came from starting with parallel or opposed spins."]}, "run_times": {"relaxation_and_ground_state": ["The learned potential PET-MAD, first guess at the structure, which DFT may not use (4 atoms): 14 s on 4 vCPUs (AMD EPYC).", "r²SCAN single point, 15 runs: from 6 s (4 atoms, 384 k-points, light settings) to 18 s (8 atoms, 192 k-points, spin-polarised, light settings) on 4 vCPUs (AMD EPYC), summing to 2.6 min.", "r²SCAN relaxation (4 atoms, 384 k-points, 4 steps): 11 s on 4 vCPUs (AMD EPYC).", "r²SCAN relaxation (4 atoms, 2,028 k-points, 5 steps): 11 s on 16 vCPUs (AMD EPYC).", "r²SCAN single point with band energies (4 atoms, 432 k-points, bands at 205 k-points): 12 s on 4 vCPUs (AMD EPYC).", "Together these used 16 vCPU-minutes."]}}